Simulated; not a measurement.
{"series": "On bare anatase TiO₂(101), one Ti atom takes 2 of an anionic ligand", "what_changes": "the ligand", "about": "These values are gathered from the members' own records, and the series may have further members that aren't given here. A pair of members is compared in the methods that have both. The methods disagree on it if two put it in opposite orders, each by more than any stated margin, and it's otherwise too close to tell if one is within that margin. Signs are counted likewise. A percentage is null where the mean size is within the margin. Agreement between methods doesn't show that they're right.", "quantities": [{"quantity": "the energy to take up the last ligand from its acid, in eV", "methods_and_checks": ["A model of a step in thermal atomic layer etching. Materials and reagents are varied systematically, so this pair needn't be a known or workable etch. Each value is the energy of its equation's right side less the left, so a large positive one is a very unfavourable step. What isn't in square brackets is a gas. Each gas is the one written molecule, though some would condense or form dimers, as those of Al and Ga do strongly. Plane-wave PAW DFT, with no zero-point terms. Learned potentials proposed the structures, r²SCAN+rVV10 converged them, and any other method is a single point on those. RPBE has no dispersion term, so can put a state that dispersion binds, as it does a large adsorbed molecule, far too high. This sort missed our check against whether acetylacetone etches oxide powders continuously, a little or not at all, which tests only an order. Over 9 cases, the energy of an atom's whole removal from one flat face in r²SCAN+rVV10 put 7 of 20 like pairs (35%) in the measured order, where the mark was 75% and chance gives 50%. So these energies alone don't tell which oxides an acid etches. No other acid was tested. Split afterwards, 4 of 6 pairs of one valence were right, but only 3 of the other 14. The likely reason is that these energies lack the entropy of the gas that is used up, and so favour a metal that takes more ligands. With two or more ligands on the atom, one search alone can miss a far lower form. "], "members": [{"member": "CF₃COO", "note": "[Ti with 1 CF₃COO, 1 H] + CF₃COOH → [Ti with 2 CF₃COO, 2 H]. With 2 CF₃COO, 1 of the surface's own O has changed site. That state's energy includes this, on which the methods can differ much.", "r²SCAN+rVV10": -1.48, "HSE06-D3(BJ)": -1.29, "rev-vdW-DF2": -1.21, "RPBE": -0.17, "ωB97M-V": -1.43}, {"member": "CH₃COO", "note": "[Ti with 1 CH₃COO, 1 H] + CH₃COOH → [Ti with 2 CH₃COO, 2 H]. With 2 CH₃COO, 1 of the surface's own O has changed site. That state's energy includes this, on which the methods can differ much.", "r²SCAN+rVV10": -1.48, "HSE06-D3(BJ)": -1.35, "rev-vdW-DF2": -1.25, "RPBE": -0.24, "ωB97M-V": -1.43}, {"member": "HCOO", "note": "[Ti with 1 HCOO, 1 H] + HCOOH → [Ti with 2 HCOO, 2 H]. With 2 HCOO, 1 of the surface's own O has changed site. That state's energy includes this, on which the methods can differ much.", "r²SCAN+rVV10": -1.35, "HSE06-D3(BJ)": -1.19, "rev-vdW-DF2": -1.13, "RPBE": -0.32, "ωB97M-V": -1.28}, {"member": "Me₂amd", "note": "No reliable value was found."}, {"member": "OCH₃", "note": "[Ti with 1 OCH₃, 1 H] + CH₃OH → [Ti with 2 OCH₃, 2 H]. With 2 OCH₃, 1 of the surface's own O has changed site. That state's energy includes this, on which the methods can differ much.", "r²SCAN+rVV10": -1.32, "HSE06-D3(BJ)": -1.21, "rev-vdW-DF2": -1.17, "RPBE": -0.43, "ωB97M-V": -1.27}, {"member": "acac", "note": "[Ti with 1 acac, 1 H] + Hacac → [Ti with 2 acac, 2 H]. With 2 acac, 1 of the surface's own O has changed site. That state's energy includes this, on which the methods can differ much. acac is acetylacetonate.", "r²SCAN+rVV10": -1.36, "HSE06-D3(BJ)": -1.35, "rev-vdW-DF2": -1.05, "ωB97M-V": -1.4}, {"member": "acnac", "note": "[Ti with 1 acnac, 1 H] + Hacnac → [Ti with 2 acnac, 2 H]. With 1 acnac, 1 of the surface's own O has changed site. That state's energy includes this, on which the methods can differ much. With 2 acnac, the Ti atom has moved 2.4 Å from its site, and is already partly removed. acnac is 4-iminopent-2-en-2-olate. By a learned potential, the surface with 2 acnac on its Ti atom and 2 H on its O atoms is metastable by about 0.5 eV. Its own record lists a doubt.", "r²SCAN+rVV10": -0.86, "HSE06-D3(BJ)": -0.81, "rev-vdW-DF2": -0.65, "ωB97M-V": -0.86}, {"member": "dmae", "note": "[Ti with 1 dmae, 1 H] + Hdmae → [Ti with 2 dmae, 2 H]. With 1 dmae, 1 of the surface's own O has changed site. That state's energy includes this, on which the methods can differ much. With 2 dmae, 1 of the surface's own O has changed site. That state's energy includes this, on which the methods can differ much. dmae is 2-dimethylaminoethoxide. Its own record lists a doubt.", "r²SCAN+rVV10": -1.61, "HSE06-D3(BJ)": -1.6, "rev-vdW-DF2": -1.35, "RPBE": 0.15, "ωB97M-V": -1.63}, {"member": "hfac", "note": "[Ti with 1 hfac, 1 H] + Hhfac → [Ti with 2 hfac, 2 H]. With 2 hfac, 1 of the surface's own O has changed site. That state's energy includes this, on which the methods can differ much. hfac is hexafluoroacetylacetonate. By a learned potential, the surface with 2 hfac on its Ti atom and 2 H on its O atoms is metastable by about 0.5 eV.", "r²SCAN+rVV10": -1.25, "HSE06-D3(BJ)": -1.04, "rev-vdW-DF2": -0.86, "ωB97M-V": -1.3}, {"member": "tfac", "note": "[Ti with 1 tfac, 1 H] + Htfac → [Ti with 2 tfac, 2 H]. With 1 tfac, 1 of the surface's own O has changed site. That state's energy includes this, on which the methods can differ much. With 2 tfac, 1 of the surface's own O has changed site. That state's energy includes this, on which the methods can differ much. tfac is trifluoroacetylacetonate. Its own record lists a doubt.", "r²SCAN+rVV10": -1.37, "HSE06-D3(BJ)": -1.37, "rev-vdW-DF2": -1.06, "ωB97M-V": -1.37}]}]}